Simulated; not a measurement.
{"formula": "CrSiTe4", "space_group": "C2/m", "property": "electric field gradients and quadrupole couplings", "method": {"name": "r²SCAN+rVV10", "program": "dft", "known_error": "In our tests on 74 crystals, none a known magnet or with a U, 83 quadrupole couplings lay typically 10% from the measured ones, but small ones can be far off, and in four salts with nearly degenerate d orbitals Fe's Mössbauer splittings were mostly 1.6 to 3 times too large."}, "notes": ["The gradients are for atoms at rest. Vzz is the tensor's principal value of largest size. A coupling is the size of eQVzz/h, for the isotope's tabulated quadrupole moment Q (Stone, IAEA, INDC(NDS)-0833, 2021). A site's number counts its element's sites in the structure's order.", "Spin–orbit coupling is left out, which can move the gradients at and beside Te. In our tests it moved some heavy elements' by next to nothing, and Bi's in Bi₂Se₃ by over half.", "The gradients are those of the magnetic state, whose order, uneven filling of the orbitals or slight distortion can give a site a gradient or an asymmetry that the structure's symmetry forbids. Where it makes a site's atoms differ, the largest is given. An NQR line leaves out the hyperfine field of that order, which would split it.", "The remaining notes are on the crystal's structure and ground state.", "r²SCAN+rVV10 can give a metal moments that are too large, or that the real one lacks, and can choose the wrong order."], "caution": "Some of these results are doubtful; see the notes after them.", "structure": {"cell": {"a": 13.655, "b": 3.691, "c": 6.945, "beta": 114.8}, "sites": [["Cr", "2a", 0, 0, 0], ["Si", "2d", 0, 0.5, 0.5], ["Te", "4i", 0.1244, 0, 0.7854], ["Te", "4i", 0.3761, 0, 0.7158]], "relaxed_in": "r²SCAN+rVV10", "starting_structure": "a calculated one from the Alexandria database"}, "values": {"sites": {"Cr": {"Vzz_1e21_V_per_m2": -1.97, "asymmetry": 0.76, "Vzz_axis": "at 54° to its shortest bond (to Te)", "isotope": "53Cr", "quadrupole_coupling_size_MHz": 7.16, "highest_NQR_line_MHz": 3.91}, "Si": {"Vzz_1e21_V_per_m2": -0.75, "asymmetry": 0.75}, "Te1": {"Vzz_1e21_V_per_m2": -15.7, "asymmetry": 0.5}, "Te2": {"Vzz_1e21_V_per_m2": -20.4, "asymmetry": 0.79}}}, "ground_state": {"method": "r²SCAN+rVV10", "program": "dft", "energy_above_hull_meV_per_atom": 93, "magnetic_order": "antiferromagnetic"}, "notes_on_the_results": {"notes": ["At Cr, a coarser mesh of k-points changes the gradient by 6%.", "By Löwdin's projections, Cr's d orbitals hold 4.95 electrons, and dxy + dx²−y² − (dxz + dyz)/2 − dz² is −0.04, with z along the axis of Vzz. These counts move charge from anions to cations, so they compare only between sites with like neighbours, and to about 0.03 electron. A positive imbalance makes Vzz more positive, but uneven p orbitals, which aren't counted, often outweigh it.", "At Si, Te1 and Te2, a coarser mesh of k-points may change the gradient by up to a quarter, or by 0.04 × 10²¹ V/m² where it is small.", "The remaining notes are on the crystal's structure and ground state.", "A non-collinear magnetic order, of which none was calculated, is likely to be lower."]}, "run_times": {"this_property": ["r²SCAN+rVV10 single point with electric field gradients, 2 runs (12 atoms, spin-polarised): 55 s (7×7×7 k-mesh) and 1.7 min (648 k-points) on 16 vCPUs (AMD EPYC).", "r²SCAN+rVV10 single point (12 atoms, 7×7×7 k-mesh, spin-polarised): 74 s on 16 vCPUs (AMD EPYC).", "Together these used 61 vCPU-minutes."]}}